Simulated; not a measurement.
{"material": "amorphous Sn₄₅Zn₂₃W₂₀In₁₂ oxide", "family": "amorphous oxide semiconductors", "design": {"base": "Sn", "second": "W", "second_percent": 20, "third": "In", "third_percent": 12, "fourth": "Zn", "fourth_percent": 23}, "nominal_atomic_percent": {"In": 4.12, "O": 65.64, "Sn": 15.46, "W": 6.87, "Zn": 7.9}, "method": "One cell of this glass, which learned potentials quenched from the melt and DFT then relaxed. One cell's values scatter about the glass's. Springs kept the hot anions from pairing. So fast a quench leaves more disorder than a real glass has, and the composition may really crystallise or unmix. VASP then calculated the cells in r²SCAN+rVV10 at one k-point, without spin. A cell counts as relaxed if no force is over 0.15 eV/Å. A learned potential proposes how the ions follow a strain or a field, and directions in which it slides are pinned. That can leave one cell's modulus a fifth too high. The moduli are Voigt's averages, an upper bound. Neighbours are counted within 1.32 times the cation's usual distance to its three nearest anions, and their means are over the cations. The mean bond length averages each kind of bond's median. The formation energy is from the elements' crystals and molecules, whose runs had their own cutoff and k-meshes, with no correction. The electrons' responses are plain r²SCAN's. The spectrum is of independent electrons on a finer mesh, with the empty bands raised by HSE06's shift. Tauc's line is fitted where α is 30,000 to 200,000 per cm, and no gap is given where it ends well below the cells' lowest transitions. The index is at 633 nm, from ε∞ in a finite field, with that spectrum's dispersion.", "check_against_measurements": {"summary": "Against measurements on dense films and bulk glasses of oxides and oxynitrides, this method's mean error, and its root-mean-square error in a change, were: density 1% low and 5% (45 cases); Young's modulus 18% low and 21% (29 cases); index 1% high and 3% (34 cases); dielectric constant κ 3% low and 37% (76 cases); Tauc gap 13% low and 23% (31 cases, and 1 with no value). Over amorphous materials of all sorts, they were 1% high and 2% for 50 bond lengths, and 1% high and 13% for 53 coordination numbers. No formation energy or thermal conductivity was compared.", "properties": {"density": {"bar": "met", "least_change_taken_as_resolved": "12%"}, "Young's modulus": {"bar": "missed, with an error in a change of 21% (23% among films), against a bar of 11% and 64% for predicting no change", "least_change_taken_as_resolved": "26%"}, "refractive index": {"bar": "missed, with an error in a change of 4.1% among films, against a bar of 3.5% and 19% for predicting no change", "least_change_taken_as_resolved": "7%"}, "dielectric constant κ": {"bar": "missed, with an error in a change of 37% (45% among films), against a bar of 15% and 90% for predicting no change", "least_change_taken_as_resolved": "57%"}, "mean bond length": {"bar": "missed, with an error in a change of 2.7% among films, against a bar of 2% and 22% for predicting no change", "least_change_taken_as_resolved": "4%"}, "mean coordination number": {"bar": "missed, with an error in a change of 13% (15% among films), against a bar of 10% and 69% for predicting no change", "least_change_taken_as_resolved": "17%"}}}, "atoms_in_the_cell": {"In": 4, "O": 67, "Sn": 16, "W": 7, "Zn": 8}, "density_g_per_cm3": 6.558, "youngs_modulus_gpa": 87.133, "mean_coordination": 5.4, "mean_bond_length_angstrom": 2.005, "formation_energy_ev_per_atom": -1.849, "bulk_modulus_gpa": 77.5, "shear_modulus_gpa": 33.19, "failures": [], "structure_from_the_learned_potential": {"cubic_cell_side_angstrom": 11.022, "positions_angstrom": {"In": [[10.192, 8.963, 10.235], [7.716, 0.284, 0.099], [4.717, 4.609, 8.367], [3.432, 8.06, 3.125]], "O": [[10.939, 6.673, 4.829], [9.05, 5.171, 6.786], [7.384, 10.431, 1.96], [5.693, 1.458, 5.84], [9.463, 4.321, 4.187], [8.704, 7.12, 3.31], [7.293, 6.686, 8.79], [3.96, 5.944, 9.871], [3.666, 7.495, 1.05], [5.619, 9.333, 5.047], [8.015, 2.355, 5.863], [7.805, 10.231, 4.451], [10.108, 8.542, 1.487], [5.19, 0.493, 3.213], [4.064, 6.181, 3.818], [0.452, 5.835, 7.697], [7.244, 3.234, 3.154], [10.523, 3.016, 7.82], [3.109, 10.004, 2.417], [5.96, 1.731, 0.569], [5.517, 8.583, 2.624], [1.076, 10.024, 6.563], [3.15, 4.674, 6.907], [5.9, 10.47, 10.334], [0.132, 2.394, 0.092], [6.289, 9.005, 7.942], [10.336, 1.142, 5.816], [2.086, 4.769, 3.753], [10.882, 5.888, 2.392], [1.148, 0.612, 2.191], [5.708, 5.007, 2.213], [10.287, 9.334, 4.171], [1.295, 8.078, 2.813], [10.166, 8.606, 7.882], [5.224, 6.319, 7.076], [5.195, 1.199, 8.306], [3.994, 3.219, 9.757], [2.311, 7.963, 8.259], [2.864, 0.538, 10.486], [4.547, 8.445, 9.774], [1.259, 9.058, 10.661], [2.125, 1.852, 7.46], [0.548, 3.803, 5.493], [9.548, 1.381, 2.981], [6.387, 3.802, 7.29], [0.295, 3.22, 2.566], [6.826, 5.164, 4.966], [7.951, 1.661, 9.191], [2.796, 0.902, 4.977], [8.132, 7.543, 6.156], [8.092, 10.83, 7.127], [3.322, 2.675, 2.419], [1.276, 3.902, 9.378], [9.75, 6.895, 10.28], [10.046, 10.962, 0.621], [9.354, 4.37, 9.854], [8.134, 9.416, 10.115], [3.763, 10.203, 7.2], [4.539, 3.629, 4.466], [8.665, 2.151, 0.582], [8.283, 4.99, 1.335], [6.614, 7.36, 0.116], [3.44, 4.872, 1.276], [10.7, 0.526, 9.046], [2.964, 8.023, 5.407], [1.445, 6.159, 10.766], [6.363, 4.623, 10.63]], "Sn": [[7.139, 5.841, 6.923], [2.693, 7.642, 10.279], [0.007, 5.493, 9.624], [9.782, 2.354, 9.612], [7.84, 5.353, 3.262], [6.363, 3.146, 5.005], [8.024, 5.882, 10.469], [10.127, 6.989, 6.637], [7.033, 3.318, 1.125], [9.709, 3.264, 6.028], [5.055, 6.087, 0.569], [1.451, 3.819, 7.372], [7.213, 9.317, 6.183], [6.968, 1.508, 7.469], [3.162, 0.821, 3.074], [4.591, 1.349, 10.171]], "W": [[6.246, 10.055, 3.298], [2.53, 9.035, 6.845], [6.3, 8.768, 9.695], [3.756, 4.442, 3.04], [0.22, 4.643, 3.579], [10.62, 1.352, 1.557], [10.458, 7.917, 3.108]], "Zn": [[1.504, 9.684, 1.416], [3.858, 6.144, 5.769], [9.493, 0.108, 4.415], [1.165, 0.988, 5.876], [2.661, 4.378, 10.607], [3.933, 1.155, 6.654], [1.555, 0.983, 9.236], [10.066, 10.592, 7.444]]}}, "structure_relaxed_by_dft": {"cubic_cell_side_angstrom": 10.989, "positions_angstrom": {"In": [[10.192, 9.02, 10.393], [7.726, 0.268, 0.119], [4.66, 4.527, 8.403], [3.362, 8.096, 3.094]], "O": [[10.893, 6.478, 4.747], [9.003, 5.114, 6.749], [7.375, 10.392, 1.972], [5.61, 1.472, 5.882], [9.37, 4.258, 4.122], [8.66, 7.089, 3.343], [7.244, 6.712, 8.791], [3.942, 5.899, 9.873], [3.657, 7.506, 1.054], [5.608, 9.395, 5.078], [7.922, 2.364, 5.838], [7.833, 10.122, 4.432], [10.044, 8.494, 1.499], [5.271, 0.596, 3.297], [3.962, 6.186, 3.854], [0.426, 5.826, 7.601], [7.216, 3.159, 3.016], [10.454, 2.994, 7.764], [3.163, 10.074, 2.37], [6.006, 1.722, 0.586], [5.477, 8.557, 2.673], [1.053, 10.035, 6.61], [3.133, 4.635, 6.892], [5.867, 10.421, 10.358], [0.247, 2.278, 10.957], [6.253, 8.99, 7.917], [10.267, 1.133, 5.761], [2.026, 4.672, 3.653], [10.783, 5.86, 2.301], [1.24, 0.745, 2.148], [5.719, 5.142, 2.299], [10.33, 9.211, 4.248], [1.294, 7.895, 2.89], [10.035, 8.559, 7.643], [5.186, 6.237, 7.096], [5.152, 1.186, 8.327], [3.941, 3.134, 9.828], [2.278, 7.867, 8.238], [2.842, 0.505, 10.474], [4.548, 8.381, 9.751], [1.317, 9.061, 10.567], [2.087, 1.871, 7.477], [0.525, 3.754, 5.421], [9.533, 1.32, 2.97], [6.446, 3.773, 7.576], [0.179, 3.228, 2.438], [6.788, 4.95, 4.99], [7.914, 1.654, 9.217], [2.776, 0.89, 5.025], [7.99, 7.431, 6.085], [8.012, 10.863, 7.118], [3.413, 2.672, 2.353], [1.265, 3.941, 9.312], [9.731, 6.957, 10.17], [10.041, 10.929, 0.633], [9.337, 4.388, 9.824], [8.122, 9.394, 10.071], [3.732, 10.163, 7.269], [4.503, 3.612, 4.466], [8.74, 2.171, 0.574], [8.279, 5.006, 1.337], [6.63, 7.359, 0.169], [3.489, 4.866, 1.27], [10.628, 0.483, 9.007], [2.94, 8.052, 5.399], [1.404, 6.14, 10.774], [6.346, 4.632, 10.617]], "Sn": [[7.08, 5.721, 6.934], [2.683, 7.576, 10.251], [0.008, 5.532, 9.544], [9.758, 2.35, 9.567], [7.718, 5.375, 3.263], [6.324, 2.926, 4.76], [8.029, 5.91, 10.453], [10.024, 6.929, 6.506], [7.106, 3.313, 1.027], [9.65, 3.21, 5.953], [5.062, 6.102, 0.592], [1.401, 3.839, 7.307], [7.226, 9.279, 6.199], [6.907, 1.608, 7.492], [3.236, 0.889, 3.154], [4.623, 1.289, 10.201]], "W": [[6.244, 10.026, 3.33], [2.49, 9.012, 6.871], [6.304, 8.712, 9.665], [3.744, 4.475, 3.051], [0.146, 4.644, 3.526], [10.633, 1.389, 1.561], [10.476, 7.847, 3.088]], "Zn": [[2.072, 10.266, 0.825], [3.81, 6.147, 5.799], [9.536, 0.004, 4.362], [1.127, 0.988, 5.913], [2.604, 4.321, 10.637], [3.873, 1.148, 6.727], [1.482, 1.106, 9.245], [9.983, 10.546, 7.405]]}}, "run_times": ["melt and quench on the learned potential PET-MAD-S 1.6 (with VASP's single points, to correct its pressure), 6 runs (99 to 102 atoms): 3,579 to 6,815 s each on 16 vCPUs (AMD EPYC).", "r²SCAN+rVV10 relaxation in VASP, 6 runs (99 to 102 atoms): 1,181 to 5,549 s each on 16 vCPUs (AMD EPYC).", "r²SCAN response to a field in VASP, 4 runs (99 to 102 atoms): 3,477 to 4,360 s each on 16 vCPUs (AMD EPYC).", "r²SCAN+rVV10 force constants in VASP, 4 runs (99 to 102 atoms): 1,984 to 4,192 s each on 16 vCPUs (AMD EPYC).", "r²SCAN+rVV10 elastic constants in VASP, 6 runs (99 to 102 atoms): 2,721 to 4,456 s each on 16 vCPUs (AMD EPYC).", "HSE06 levels in VASP, 4 runs (99 to 102 atoms): 293 to 376 s each on 16 vCPUs (AMD EPYC, Intel Xeon).", "r²SCAN optical spectrum in VASP, 4 runs (99 to 102 atoms): 1,757 to 2,944 s each on 16 vCPUs (AMD EPYC)."]}